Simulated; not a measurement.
{"series": "A free film of polar orthorhombic (Pca2₁) ZrO2 with (010) faces, 6 layers of cations thick, at its crystal's own lattice, with n × (O replaced by NH) on each face of the cell", "what_changes": "the number n", "about": "These values are gathered from the members' own records, and the series may have further members that aren't given here. A pair of members is compared in the methods that have both. The methods disagree on it if two put it in opposite orders, each by more than any stated margin, and it's otherwise too close to tell if one is within that margin. Signs are counted likewise. A percentage is null where the mean size is within the margin. Agreement between methods doesn't show that they're right.", "quantities": [{"quantity": "the mean surface energy of its two faces, against free NH3 and H2O at 0 K, in J/m²", "methods_and_checks": ["Single points, in VASP unless another code is named, on r²SCAN+rVV10 structures that the learned potential PET-MAD searched, at 0 K with static nuclei. One-shot HSE06 is HSE06's energy and levels on r²SCAN+rVV10's orbitals, without self-consistency. It hasn't been checked against measurements. A search with twice the effort, from another seed, found a lower form, by over 0.02 J/m², in 3 of 34 films with an ending or moved ions that keep their phase. The largest gain was 0.09 J/m², or 8% of their mean surface energy. The records give the forms so found, but a film with no such start may have missed as much."], "members": [{"member": "n = 1", "note": "A film that we count as having left this phase is 0.44 J/m² lower in r²SCAN+rVV10. Any faces with which it leaves its phase are passed over, so its faces needn't be those that it has at other thicknesses. The bare film that its change counts from is only metastable, 0.37 J/m² over one that has left the phase, in r²SCAN+rVV10.", "r²SCAN+rVV10": 2.834, "r²SCAN": 2.593, "PBEsol": 2.495, "LDA": 2.793, "one-shot HSE06": 2.45, "HSE06": 2.452}, {"member": "n = 2", "note": "The bare film that its change counts from is only metastable, 0.37 J/m² over one that has left the phase, in r²SCAN+rVV10.", "r²SCAN+rVV10": 3.193, "r²SCAN": 2.998, "PBEsol": 2.663, "LDA": 2.854, "one-shot HSE06": 2.75, "HSE06": 2.749}], "agreement": {"margin": 0.02, "all methods": {"on_each_member's_sign": {"agree": 2, "disagree": 0}, "on_each_pair's_order": {"agree": 1, "disagree": 0}}, "r²SCAN against r²SCAN+rVV10": {"on_each_member's_sign": {"agree": 2, "disagree": 0}, "on_each_pair's_order": {"agree": 1, "disagree": 0}, "mean_difference": -0.218, "mean_absolute_difference_as_percent_of_the_mean_size": 7.2, "mean_absolute_difference_in_changes_between_members_as_percent_of_their_mean_size": 12.8}, "PBEsol against r²SCAN+rVV10": {"on_each_member's_sign": {"agree": 2, "disagree": 0}, "on_each_pair's_order": {"agree": 1, "disagree": 0}, "mean_difference": -0.435, "mean_absolute_difference_as_percent_of_the_mean_size": 14.4, "mean_absolute_difference_in_changes_between_members_as_percent_of_their_mean_size": 53.2}, "LDA against r²SCAN+rVV10": {"on_each_member's_sign": {"agree": 2, "disagree": 0}, "on_each_pair's_order": {"agree": 1, "disagree": 0}, "mean_difference": -0.19, "mean_absolute_difference_as_percent_of_the_mean_size": 6.3, "mean_absolute_difference_in_changes_between_members_as_percent_of_their_mean_size": 83.0}, "one-shot HSE06 against r²SCAN+rVV10": {"on_each_member's_sign": {"agree": 2, "disagree": 0}, "on_each_pair's_order": {"agree": 1, "disagree": 0}, "mean_difference": -0.413, "mean_absolute_difference_as_percent_of_the_mean_size": 13.7, "mean_absolute_difference_in_changes_between_members_as_percent_of_their_mean_size": 16.4}, "HSE06 against r²SCAN+rVV10": {"on_each_member's_sign": {"agree": 2, "disagree": 0}, "on_each_pair's_order": {"agree": 1, "disagree": 0}, "mean_difference": -0.413, "mean_absolute_difference_as_percent_of_the_mean_size": 13.7, "mean_absolute_difference_in_changes_between_members_as_percent_of_their_mean_size": 17.3}}}, {"quantity": "the film's energy over the compound's usual crystal, against free NH3 and H2O at 0 K, in meV per cation", "methods_and_checks": ["Single points, in VASP unless another code is named, on r²SCAN+rVV10 structures that the learned potential PET-MAD searched, at 0 K with static nuclei. One-shot HSE06 is HSE06's energy and levels on r²SCAN+rVV10's orbitals, without self-consistency. It hasn't been checked against measurements. A search with twice the effort, from another seed, found a lower form, by over 0.02 J/m², in 3 of 34 films with an ending or moved ions that keep their phase. The largest gain was 0.09 J/m², or 8% of their mean surface energy. The records give the forms so found, but a film with no such start may have missed as much."], "members": [{"member": "n = 1", "note": "A film that we count as having left this phase is 0.44 J/m² lower in r²SCAN+rVV10. Any faces with which it leaves its phase are passed over, so its faces needn't be those that it has at other thicknesses. The bare film that its change counts from is only metastable, 0.37 J/m² over one that has left the phase, in r²SCAN+rVV10.", "r²SCAN+rVV10": 825.2, "r²SCAN": 773.1, "PBEsol": 748.3, "LDA": 819.2, "one-shot HSE06": 745.7, "HSE06": 746.6}, {"member": "n = 2", "note": "The bare film that its change counts from is only metastable, 0.37 J/m² over one that has left the phase, in r²SCAN+rVV10.", "r²SCAN+rVV10": 925.5, "r²SCAN": 886.2, "PBEsol": 795.1, "LDA": 836.1, "one-shot HSE06": 829.5, "HSE06": 829.3}], "agreement": {"margin": 3.0, "all methods": {"on_each_member's_sign": {"agree": 2, "disagree": 0}, "on_each_pair's_order": {"agree": 1, "disagree": 0}}, "r²SCAN against r²SCAN+rVV10": {"on_each_member's_sign": {"agree": 2, "disagree": 0}, "on_each_pair's_order": {"agree": 1, "disagree": 0}, "mean_difference": -45.7, "mean_absolute_difference_as_percent_of_the_mean_size": 5.2, "mean_absolute_difference_in_changes_between_members_as_percent_of_their_mean_size": 12.8}, "PBEsol against r²SCAN+rVV10": {"on_each_member's_sign": {"agree": 2, "disagree": 0}, "on_each_pair's_order": {"agree": 1, "disagree": 0}, "mean_difference": -104.0, "mean_absolute_difference_as_percent_of_the_mean_size": 11.8, "mean_absolute_difference_in_changes_between_members_as_percent_of_their_mean_size": 53.3}, "LDA against r²SCAN+rVV10": {"on_each_member's_sign": {"agree": 2, "disagree": 0}, "on_each_pair's_order": {"agree": 1, "disagree": 0}, "mean_difference": -47.7, "mean_absolute_difference_as_percent_of_the_mean_size": 5.4, "mean_absolute_difference_in_changes_between_members_as_percent_of_their_mean_size": 83.2}, "one-shot HSE06 against r²SCAN+rVV10": {"on_each_member's_sign": {"agree": 2, "disagree": 0}, "on_each_pair's_order": {"agree": 1, "disagree": 0}, "mean_difference": -87.8, "mean_absolute_difference_as_percent_of_the_mean_size": 10.0, "mean_absolute_difference_in_changes_between_members_as_percent_of_their_mean_size": 16.5}, "HSE06 against r²SCAN+rVV10": {"on_each_member's_sign": {"agree": 2, "disagree": 0}, "on_each_pair's_order": {"agree": 1, "disagree": 0}, "mean_difference": -87.4, "mean_absolute_difference_as_percent_of_the_mean_size": 10.0, "mean_absolute_difference_in_changes_between_members_as_percent_of_their_mean_size": 17.5}}}, {"quantity": "the film's gap, in eV", "methods_and_checks": ["Single points, in VASP unless another code is named, on r²SCAN+rVV10 structures that the learned potential PET-MAD searched, at 0 K with static nuclei. One-shot HSE06 is HSE06's energy and levels on r²SCAN+rVV10's orbitals, without self-consistency. The crystals' ionisation energies in HSE06, one-shot or self-consistent, against 9 from photoemission on oxides and GaN: 7% off on average (our mark is 10%), and 3 are too large in size; the changes between them are 71% off (mark 50%), and 24 of 27 go the right way. This missed our marks. A search with twice the effort, from another seed, found a lower form, by over 0.02 J/m², in 3 of 34 films with an ending or moved ions that keep their phase. The largest gain was 0.09 J/m², or 8% of their mean surface energy. The records give the forms so found, but a film with no such start may have missed as much. With hydrogen on the faces, the levels depend on which of several nearly tied arrangements is lowest. In 33 of our first 94 watered films with several forms, those within 0.1 eV of each other differed by over 0.5 eV in the vacuum's step, and by up to 1.9 eV, or 30% of an ionisation energy. One-shot gaps are wider than self-consistent ones by 10% in TiO2, 32% in CeO2, and within 5% of them in our other compounds that had both."], "members": [{"member": "n = 1", "note": "A film that we count as having left this phase is 0.44 J/m² lower in r²SCAN+rVV10. Any faces with which it leaves its phase are passed over, so its faces needn't be those that it has at other thicknesses. The bare film that its change counts from is only metastable, 0.37 J/m² over one that has left the phase, in r²SCAN+rVV10.", "r²SCAN+rVV10": 2.9, "one-shot HSE06": 3.87, "HSE06": 3.78}, {"member": "n = 2", "note": "The bare film that its change counts from is only metastable, 0.37 J/m² over one that has left the phase, in r²SCAN+rVV10.", "r²SCAN+rVV10": 3.67, "one-shot HSE06": 4.66, "HSE06": 4.6}], "agreement": {"margin": 0.05, "all methods": {"on_each_member's_sign": {"agree": 2, "disagree": 0}, "on_each_pair's_order": {"agree": 1, "disagree": 0}}, "one-shot HSE06 against r²SCAN+rVV10": {"on_each_member's_sign": {"agree": 2, "disagree": 0}, "on_each_pair's_order": {"agree": 1, "disagree": 0}, "mean_difference": 0.98, "mean_absolute_difference_as_percent_of_the_mean_size": 29.8, "mean_absolute_difference_in_changes_between_members_as_percent_of_their_mean_size": 2.6}, "HSE06 against r²SCAN+rVV10": {"on_each_member's_sign": {"agree": 2, "disagree": 0}, "on_each_pair's_order": {"agree": 1, "disagree": 0}, "mean_difference": 0.905, "mean_absolute_difference_as_percent_of_the_mean_size": 27.5, "mean_absolute_difference_in_changes_between_members_as_percent_of_their_mean_size": 6.5}}}, {"quantity": "the crystal's ionisation energy through the film's faces, as their mean, in eV", "methods_and_checks": ["Single points, in VASP unless another code is named, on r²SCAN+rVV10 structures that the learned potential PET-MAD searched, at 0 K with static nuclei. One-shot HSE06 is HSE06's energy and levels on r²SCAN+rVV10's orbitals, without self-consistency. The crystals' ionisation energies in HSE06, one-shot or self-consistent, against 9 from photoemission on oxides and GaN: 7% off on average (our mark is 10%), and 3 are too large in size; the changes between them are 71% off (mark 50%), and 24 of 27 go the right way. This missed our marks. A search with twice the effort, from another seed, found a lower form, by over 0.02 J/m², in 3 of 34 films with an ending or moved ions that keep their phase. The largest gain was 0.09 J/m², or 8% of their mean surface energy. The records give the forms so found, but a film with no such start may have missed as much. With hydrogen on the faces, the levels depend on which of several nearly tied arrangements is lowest. In 33 of our first 94 watered films with several forms, those within 0.1 eV of each other differed by over 0.5 eV in the vacuum's step, and by up to 1.9 eV, or 30% of an ionisation energy. One-shot gaps are wider than self-consistent ones by 10% in TiO2, 32% in CeO2, and within 5% of them in our other compounds that had both."], "members": [{"member": "n = 1", "note": "A film that we count as having left this phase is 0.44 J/m² lower in r²SCAN+rVV10. Any faces with which it leaves its phase are passed over, so its faces needn't be those that it has at other thicknesses. The bare film that its change counts from is only metastable, 0.37 J/m² over one that has left the phase, in r²SCAN+rVV10.", "r²SCAN+rVV10": 6.81, "one-shot HSE06": 7.56, "HSE06": 7.56}, {"member": "n = 2", "note": "The bare film that its change counts from is only metastable, 0.37 J/m² over one that has left the phase, in r²SCAN+rVV10.", "r²SCAN+rVV10": 6.19, "one-shot HSE06": 6.94, "HSE06": 6.88}], "agreement": {"margin": 0.05, "all methods": {"on_each_member's_sign": {"agree": 2, "disagree": 0}, "on_each_pair's_order": {"agree": 1, "disagree": 0}}, "one-shot HSE06 against r²SCAN+rVV10": {"on_each_member's_sign": {"agree": 2, "disagree": 0}, "on_each_pair's_order": {"agree": 1, "disagree": 0}, "mean_difference": 0.75, "mean_absolute_difference_as_percent_of_the_mean_size": 11.5, "mean_absolute_difference_in_changes_between_members_as_percent_of_their_mean_size": 0.0}, "HSE06 against r²SCAN+rVV10": {"on_each_member's_sign": {"agree": 2, "disagree": 0}, "on_each_pair's_order": {"agree": 1, "disagree": 0}, "mean_difference": 0.72, "mean_absolute_difference_as_percent_of_the_mean_size": 11.1, "mean_absolute_difference_in_changes_between_members_as_percent_of_their_mean_size": 9.7}}}, {"quantity": "the energy of the change from the bare film, against free NH3 and H2O at 0 K, in eV for each (O replaced by NH)", "methods_and_checks": ["Single points, in VASP unless another code is named, on r²SCAN+rVV10 structures that the learned potential PET-MAD searched, at 0 K with static nuclei. One-shot HSE06 is HSE06's energy and levels on r²SCAN+rVV10's orbitals, without self-consistency. It hasn't been checked against measurements. A search with twice the effort, from another seed, found a lower form, by over 0.02 J/m², in 3 of 34 films with an ending or moved ions that keep their phase. The largest gain was 0.09 J/m², or 8% of their mean surface energy. The records give the forms so found, but a film with no such start may have missed as much."], "members": [{"member": "n = 1", "note": "A film that we count as having left this phase is 0.44 J/m² lower in r²SCAN+rVV10. Any faces with which it leaves its phase are passed over, so its faces needn't be those that it has at other thicknesses. The bare film that its change counts from is only metastable, 0.37 J/m² over one that has left the phase, in r²SCAN+rVV10.", "r²SCAN+rVV10": 1.24, "r²SCAN": 1.222, "PBEsol": 1.316, "LDA": 1.446, "one-shot HSE06": 1.174, "HSE06": 1.183}, {"member": "n = 2", "note": "The bare film that its change counts from is only metastable, 0.37 J/m² over one that has left the phase, in r²SCAN+rVV10.", "r²SCAN+rVV10": 0.921, "r²SCAN": 0.95, "PBEsol": 0.798, "LDA": 0.774, "one-shot HSE06": 0.839, "HSE06": 0.839}], "agreement": {"margin": 0.03, "all methods": {"on_each_member's_sign": {"agree": 2, "disagree": 0}, "on_each_pair's_order": {"agree": 1, "disagree": 0}}, "r²SCAN against r²SCAN+rVV10": {"on_each_member's_sign": {"agree": 2, "disagree": 0}, "on_each_pair's_order": {"agree": 1, "disagree": 0}, "mean_difference": 0.0055, "mean_absolute_difference_as_percent_of_the_mean_size": 2.2, "mean_absolute_difference_in_changes_between_members_as_percent_of_their_mean_size": 14.7}, "PBEsol against r²SCAN+rVV10": {"on_each_member's_sign": {"agree": 2, "disagree": 0}, "on_each_pair's_order": {"agree": 1, "disagree": 0}, "mean_difference": -0.0235, "mean_absolute_difference_as_percent_of_the_mean_size": 9.2, "mean_absolute_difference_in_changes_between_members_as_percent_of_their_mean_size": 62.4}, "LDA against r²SCAN+rVV10": {"on_each_member's_sign": {"agree": 2, "disagree": 0}, "on_each_pair's_order": {"agree": 1, "disagree": 0}, "mean_difference": 0.0295, "mean_absolute_difference_as_percent_of_the_mean_size": 16.3, "mean_absolute_difference_in_changes_between_members_as_percent_of_their_mean_size": 110.7}, "one-shot HSE06 against r²SCAN+rVV10": {"on_each_member's_sign": {"agree": 2, "disagree": 0}, "on_each_pair's_order": {"agree": 1, "disagree": 0}, "mean_difference": -0.074, "mean_absolute_difference_as_percent_of_the_mean_size": 6.8, "mean_absolute_difference_in_changes_between_members_as_percent_of_their_mean_size": 5.0}, "HSE06 against r²SCAN+rVV10": {"on_each_member's_sign": {"agree": 2, "disagree": 0}, "on_each_pair's_order": {"agree": 1, "disagree": 0}, "mean_difference": -0.0695, "mean_absolute_difference_as_percent_of_the_mean_size": 6.4, "mean_absolute_difference_in_changes_between_members_as_percent_of_their_mean_size": 7.8}}}, {"quantity": "the mean surface stress, in N/m", "methods_and_checks": ["Single points, in VASP unless another code is named, on r²SCAN+rVV10 structures that the learned potential PET-MAD searched, at 0 K with static nuclei. One-shot HSE06 is HSE06's energy and levels on r²SCAN+rVV10's orbitals, without self-consistency. It hasn't been checked against measurements. A search with twice the effort, from another seed, found a lower form, by over 0.02 J/m², in 3 of 34 films with an ending or moved ions that keep their phase. The largest gain was 0.09 J/m², or 8% of their mean surface energy. The records give the forms so found, but a film with no such start may have missed as much."], "members": [{"member": "n = 1", "note": "A film that we count as having left this phase is 0.44 J/m² lower in r²SCAN+rVV10. Any faces with which it leaves its phase are passed over, so its faces needn't be those that it has at other thicknesses. The bare film that its change counts from is only metastable, 0.37 J/m² over one that has left the phase, in r²SCAN+rVV10.", "r²SCAN+rVV10": 3.31}, {"member": "n = 2", "note": "The bare film that its change counts from is only metastable, 0.37 J/m² over one that has left the phase, in r²SCAN+rVV10.", "r²SCAN+rVV10": -3.05}]}, {"quantity": "the polar shift in the film's middle, as a percentage of the crystal's", "methods_and_checks": ["Single points, in VASP unless another code is named, on r²SCAN+rVV10 structures that the learned potential PET-MAD searched, at 0 K with static nuclei. One-shot HSE06 is HSE06's energy and levels on r²SCAN+rVV10's orbitals, without self-consistency. It hasn't been checked against measurements. A search with twice the effort, from another seed, found a lower form, by over 0.02 J/m², in 3 of 34 films with an ending or moved ions that keep their phase. The largest gain was 0.09 J/m², or 8% of their mean surface energy. The records give the forms so found, but a film with no such start may have missed as much. With hydrogen on the faces, the levels depend on which of several nearly tied arrangements is lowest. In 33 of our first 94 watered films with several forms, those within 0.1 eV of each other differed by over 0.5 eV in the vacuum's step, and by up to 1.9 eV, or 30% of an ionisation energy."], "members": [{"member": "n = 1", "note": "A film that we count as having left this phase is 0.44 J/m² lower in r²SCAN+rVV10. Any faces with which it leaves its phase are passed over, so its faces needn't be those that it has at other thicknesses. The bare film that its change counts from is only metastable, 0.37 J/m² over one that has left the phase, in r²SCAN+rVV10.", "r²SCAN+rVV10": 96.0}, {"member": "n = 2", "note": "The bare film that its change counts from is only metastable, 0.37 J/m² over one that has left the phase, in r²SCAN+rVV10.", "r²SCAN+rVV10": 110.0}]}]}